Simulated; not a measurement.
{"formula": "SrLaIr4", "space_group": "F-43m", "property": "magnetic moments under pressure", "method": {"name": "r²SCAN, from cells of slightly less and more volume with the shape and atoms relaxed, at 0 K", "program": "dft", "known_error": "In our tests of r²SCAN on three strongly magnetic metals, the net moment's fall with pressure was within 12% of the measured one in two of them, but three times too small in YFe₂, and in 29 crystals whose d ln m/d ln V was 1 or more, another meta-GGA found no magnetic order in half, and typically differed by a factor of two in the rest."}, "notes": ["The values leave out spin–orbit coupling."], "caution": "The crystal's structure or ground state is in some doubt; see the notes after the results.", "structure": {"cell": {"a": 7.701}, "sites": [["Sr", "4a", 0, 0, 0], ["La", "4c", 0.25, 0.25, 0.25], ["Ir", "16e", 0.6251, 0.6251, 0.6251]], "relaxed_in": "r²SCAN", "starting_structure": "a calculated one from the Alexandria database"}, "values": {"log_moment_slope_with_log_volume": 7.42, "hydrostatic_bulk_modulus_GPa": 174}, "ground_state": {"method": "r²SCAN", "program": "dft", "energy_above_hull_meV_per_atom": 17, "magnetic_order": "ferromagnetic", "kind_of_order_is_decided_in_this_method": false}, "notes_on_the_results": {"notes": ["With 2% less and more volume (steps of 0.02 in ln V), and the shape and atoms relaxed, in the same magnetic order, the pressure changes by +3.65 and −3.32 GPa, which is a bulk modulus of 174 GPa.", "The integral of the spin density's size, which is 0.05 μB per atom, changes by −15.06% when squeezed and by +14.61% when stretched, so d ln m/d ln V is 7.42. The net moment changes by −0.037 and +0.035 μB per formula unit.", "The remaining notes are on the crystal's structure and ground state.", "The magnetic order is undecided, since the lowest states are too close to rank with confidence. DFT often gives a metal weak moments that the real one lacks, so this one's may not be real.", "The moments vanish in a run with spin–orbit coupling, so the magnetic order that is given may exist only without it."]}, "run_times": {"this_property": ["r²SCAN relaxation in a fixed cell, 3 runs (6 atoms, 9×9×9 k-mesh, spin-polarised, 1 step): 10 to 11 s each on 16 vCPUs (AMD EPYC), summing to 31 s."]}}